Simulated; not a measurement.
{"formula": "MgP2", "space_group": "Cmce", "property": "relaxed structure and formation energy", "method": {"name": "r²SCAN", "program": "dft", "known_error": "On compounds other than oxides and halides in our tests, it missed measured formation enthalpies by 0.06 eV per atom and volumes by 1.6% on average. Its competing phases and elements may have used any of our builds. Put on one zero, their energies agreed within 0.13 meV per atom in nine of ten, but about one magnetic run in fifty ended in another state."}, "notes": ["A learned potential took the relaxation's first steps, and DFT finished it. No distortion of lower symmetry was looked for, except any that an order of spins or orbitals brings, so the crystal may be unstable against one.", "The hull is built from a list of measured and predicted phases of these elements, in the same method. Most of those were relaxed by a learned potential and then loosely by DFT, which in a few left the potential's cell as it was.", "A label such as Mg1 counts that element's sites, in the structure's order.", "The formation energy is relative to hcp Mg and black P (measured enthalpies usually start from red P or else from white P, which lies higher)."], "structure": {"cell": {"a": 7.445, "b": 8.331, "c": 10.891}, "sites": [["Mg", "4a", 0, 0, 0], ["Mg", "8f", 0, 0.1859, 0.357], ["P", "8f", 0, 0.2212, 0.6141], ["P", "16g", 0.2303, 0.0632, 0.6501]], "relaxed_in": "r²SCAN", "before_relaxation": {"source": "a guess, made by putting other elements into another crystal's structure, and relaxing or resizing it with learned potentials", "space_group": "Cmce", "cell": {"a": 7.429, "b": 8.419, "c": 10.873}, "sites": [["Mg", "4a", 0, 0, 0], ["Mg", "8f", 0, 0.1868, 0.3586], ["P", "8f", 0, 0.2207, 0.6137], ["P", "16g", 0.2305, 0.0623, 0.6499]]}}, "values": {"formation_energy_eV_per_atom": -0.475, "energy_above_hull_meV_per_atom": 66, "cohesive_energy_eV_per_atom": 3.3, "band_gap_eV": 0.98, "gap_is_direct": true, "least_direct_gap_eV": 0.98, "density_g_per_cm3": 2.54, "volume_Å3_per_atom": 18.76, "magnetic_order": "none", "dimensions_of_bonding": 3, "is_polar": false, "nearest_neighbours_Å": {"P–P": 2.2, "Mg–P": 2.63}, "neighbours": {"Mg1": "6 P (2 at 2.63 and 4 at 2.64 Å) [MgP₆ octahedron, angles 81 to 99°]", "Mg2": "6 P at 2.69 to 2.90 Å [MgP₆ octahedron, angles 77 to 101°; 1 more P at 3.41 Å]", "P1": "2 P at 2.20 Å (103° apart) and 3 Mg (1 at 2.63, 1 at 2.76 and 1 at 2.82 Å)", "P2": "2 P at 2.20 Å (106° apart) and 3 Mg (1 at 2.64, 1 at 2.69 and 1 at 2.90 Å)"}, "shortest_distances_of_other_pairs_Å": {"Mg–Mg": 3.05}, "lowest_mixture_of_other_formulas": [{"formula": "MgP4", "space_group": "P2_1/c", "share_of_atoms": 0.667, "formation_energy_eV_per_atom": -0.399, "structure_is_from": "the Materials Project"}, {"formula": "Mg3P2", "space_group": "Ia-3", "share_of_atoms": 0.333, "formation_energy_eV_per_atom": -0.824, "structure_is_from": "the Materials Project"}], "energy_above_that_mixture_meV_per_atom": 66}, "notes_on_the_results": {"notes": ["Through its 6 P, Mg1 shares faces with 2 Mg, and corners with 6 Mg (Mg–P–Mg 102 to 108°). Through its 6 P, Mg2 shares a face with 1 Mg, and corners with 9 Mg (Mg–P–Mg 102 to 175°).", "Another structure of this formula, one built by analogy with a form of ZnP₂, in space group P4_32_12, lies 5 meV per atom below the crystal. That structure has a formation energy of −0.481 eV per atom and 23.1 Å³ per atom, and is listed with 24 atoms in its primitive cell. On its own mesh of k-points, that structure's gap is 1.7 eV in r²SCAN.", "The relaxed crystal is itself among the listed phases, one built by analogy with a form of SrP₂.", "No moments survive from a start with parallel spins.", "The band gap is direct, at the zone-boundary point k = (0, 1, 0). Here k is in the reciprocal axes of the conventional cell.", "At its size, the gap in r²SCAN is typically 20 to 40% too narrow, by our tests, and can be under half the real one."]}, "run_times": {"relaxation_and_ground_state": ["The learned potential PET-MAD, first guess at the structure, which DFT may not use (18 atoms): 12 s on 4 vCPUs (Intel Xeon).", "r²SCAN single point, 2 runs (18 atoms): 15 s (32 k-points, spin-polarised) and 17 s (144 k-points) on 4 vCPUs (AMD EPYC).", "r²SCAN relaxation (18 atoms, 72 k-points, 6 steps): 14 s on 16 vCPUs (AMD EPYC).", "r²SCAN single point with band energies (18 atoms, 72 k-points, bands at 100 k-points): 13 s on 16 vCPUs (AMD EPYC).", "r²SCAN single point with band energies, 2 runs (18 atoms, 72 k-points): 14 s (bands at 8 k-points) and 18 s (bands at 14 k-points) on 4 vCPUs (AMD EPYC).", "Together these used 12 vCPU-minutes."]}}